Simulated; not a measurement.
{"formula": "LaCuO2", "space_group": "R-3m", "property": "effective masses", "method": {"name": "r²SCAN without spin–orbit coupling or phonons, as the bare bands' conductivity masses, averaged over each edge's carriers at 300 K", "program": "The DFT code and BoltzTraP2 26.3.1"}, "notes": ["A carrier's mass is the harmonic mean over directions.", "The distance to the next band is the least at one k-point, among the states within 0.1 eV of the edge.", "Coordinates of k are in the reciprocal axes of the conventional cell.", "The remaining notes are on the crystal's structure and ground state.", "r²SCAN binds monovalent Cu in oxides too weakly against divalent Cu and the metal, by about 0.1 eV for each Cu atom in our test against measurement. So it makes Cu₂O unstable against CuO and Cu, though the real one is stable.", "r²SCAN puts Cu's and Ag's filled d levels too high, so such a compound's gap is typically 0.8 to 1.5 eV too narrow, and can close."], "caution": "Some of these results are doubtful; see the notes after them.", "structure": {"cell": {"a": 3.852, "c": 16.89}, "sites": [["La", "3a", 0, 0, 0], ["Cu", "3b", 0, 0, 0.5], ["O", "6c", 0, 0, 0.3937]], "relaxed_in": "r²SCAN", "starting_structure": "a measured one from the Crystallography Open Database"}, "values": {"electron_mass_mₑ": 0.79, "electron_masses_by_direction_mₑ": {"in the ab plane": 0.68, "along c": 1.2}, "electron_density_of_states_mass_mₑ": 1.9, "effective_density_of_conduction_states_at_300_K_per_cm3": 6.6e+19, "conduction_bottom_at": "zone-boundary point k = (0.5, 0, 0.5)", "distance_to_the_next_conduction_band_eV": 1.56, "hole_mass_mₑ": 3.5, "hole_masses_by_direction_mₑ": {"in the ab plane": 6.0, "along c": 1.9}, "hole_density_of_states_mass_mₑ": 15, "effective_density_of_valence_states_at_300_K_per_cm3": 1.5e+21, "valence_top_at": "zone-boundary point k = (0, 0, 1.5)", "distance_to_the_next_valence_band_eV": 0.0}, "ground_state": {"method": "r²SCAN", "program": "dft", "energy_above_hull_meV_per_atom": 19, "magnetic_order": "none"}, "notes_on_the_results": {"notes": ["Two bands meet at the valence top.", "HSE06 puts the valence top near k = (0.29, 0.29, 1.5), so the holes' masses may differ from these."], "on_the_method": {"known_error": "We have no test on bands as narrow as its holes', whose masses depend strongly on the functional, and whose real carriers often hop as small polarons, while in our tests the electrons' masses of 12 semiconductors were 8% off HSE06's."}}, "run_times": {"this_property": ["r²SCAN single point with band energies, 6 runs (4 atoms, 196 k-points): from 3 s (bands at 1 k-point) to 7 s (bands at 320 k-points) on 4 vCPUs (AMD EPYC), summing to 34 s.", "BoltzTraP2, band interpolation and Boltzmann transport (4 atoms, 4 bands, 608 irreducible k-points): 10 s on 4 vCPUs (AMD EPYC).", "Together these used 2.9 vCPU-minutes."]}}